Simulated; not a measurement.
{"formula": "Cs2HgSb4S8", "space_group": "P-1", "property": "relaxed structure and formation energy", "method": {"name": "r²SCAN+rVV10", "program": "dft"}, "notes": ["The values with spin–orbit coupling rest on a further run, with no atom moved. All the others leave it out.", "The hull is built from a list of measured and predicted phases of these elements, in the same method. Most of those were relaxed by a learned potential and then loosely by DFT, which in a few left the potential's cell as it was.", "A label such as Cs1 counts that element's sites, in the structure's order.", "Our list of phases has no other structure of this formula, so none was compared.", "The gap in r²SCAN+rVV10 is typically 20 to 30% too narrow, by our tests."], "structure": {"cell": {"a": 7.397, "b": 10.677, "c": 11.761, "alpha": 99.04, "beta": 92.97, "gamma": 92.27}, "sites": [["Cs", "2i", 0.2286, 0.3979, 0.379], ["Cs", "2i", 0.245, 0.9758, 0.6168], ["Hg", "2i", 0.3093, 0.3398, 0.7213], ["Sb", "2i", 0.0966, 0.3271, 0.9943], ["Sb", "2i", 0.2085, 0.7567, 0.2803], ["Sb", "2i", 0.2904, 0.0387, 0.109], ["Sb", "2i", 0.3946, 0.67, 0.9442], ["S", "2i", 0.0117, 0.2565, 0.5808], ["S", "2i", 0.0321, 0.1765, 0.1305], ["S", "2i", 0.1749, 0.5396, 0.8054], ["S", "2i", 0.2437, 0.9921, 0.307], ["S", "2i", 0.2923, 0.1846, 0.883], ["S", "2i", 0.3468, 0.4651, 0.1075], ["S", "2i", 0.4569, 0.7228, 0.4146], ["S", "2i", 0.4734, 0.8067, 0.7981]], "relaxed_in": "r²SCAN+rVV10", "before_relaxation": {"source": "a measured one from the Crystallography Open Database", "space_group": "P-1", "cell": {"a": 7.32, "b": 10.622, "c": 11.774, "alpha": 99.51, "beta": 92.06, "gamma": 92.1}, "sites": [["Cs", "2i", 0.2271, 0.3944, 0.3797], ["Cs", "2i", 0.2422, 0.9689, 0.6173], ["Hg", "2i", 0.3058, 0.3337, 0.7247], ["Sb", "2i", 0.097, 0.3243, 0.9957], ["Sb", "2i", 0.21, 0.7571, 0.2763], ["Sb", "2i", 0.2913, 0.0372, 0.1087], ["Sb", "2i", 0.3963, 0.6697, 0.9424], ["S", "2i", 0.0143, 0.2544, 0.5865], ["S", "2i", 0.0347, 0.1762, 0.1307], ["S", "2i", 0.1812, 0.539, 0.8063], ["S", "2i", 0.2451, 0.9916, 0.305], ["S", "2i", 0.2933, 0.1826, 0.8819], ["S", "2i", 0.3413, 0.4622, 0.1071], ["S", "2i", 0.4563, 0.7243, 0.4087], ["S", "2i", 0.4734, 0.8098, 0.8024]]}}, "values": {"formation_energy_eV_per_atom": -0.623, "energy_above_hull_meV_per_atom": 5, "cohesive_energy_eV_per_atom": 3.16, "band_gap_eV": 1.96, "gap_is_direct": false, "least_direct_gap_eV": 2.0, "density_g_per_cm3": 4.39, "volume_Å3_per_atom": 30.5, "magnetic_order": "none", "formation_energy_with_spin_orbit_eV_per_atom": -0.62, "band_gap_with_spin_orbit_eV": 1.93, "least_direct_gap_with_spin_orbit_eV": 1.99, "dimensions_of_bonding": 3, "is_polar": false, "nearest_neighbours_Å": {"Sb–S": 2.38, "Hg–S": 2.46, "Cs–S": 3.43}, "neighbours": {"Cs1": "8 S at 3.44 to 4.13 Å [1 more S at 4.29 Å]", "Cs2": "10 S at 3.43 to 4.19 Å and 1 Hg at 3.89 Å", "Hg": "4 S (1 at 2.46, 1 at 2.47 and 2 at 2.72 Å) [HgS₄, with angles of 94 to 137°]", "Sb1": "3 S (1 at 2.42, 1 at 2.49 and 1 at 2.51 Å) [SbS₃ trigonal pyramid]", "Sb2": "3 S (1 at 2.38, 1 at 2.44 and 1 at 2.49 Å) [SbS₃ trigonal pyramid]", "Sb3": "4 S (3 at 2.45 to 2.50 and 1 at 3.28 Å) [SbS₃ trigonal pyramid]", "Sb4": "5 S (3 at 2.46 to 2.50 and 2 at 3.15 to 3.18 Å) [SbS₃ trigonal pyramid; 1 more S at 3.74 Å]", "S1": "1 Sb at 2.38 Å, 1 Hg at 2.72 Å (Sb–S–Hg 101°) and 4 Cs (3 at 3.44 to 3.59 and 1 at 4.13 Å)", "S2": "2 Sb at 2.46 and 2.49 Å (102° apart) and 2 Cs at 3.66 and 4.19 Å", "S3": "1 Sb at 2.46 Å, 1 Hg at 2.47 Å (Sb–S–Hg 110°) and 1 Cs at 3.74 Å", "S4": "2 Sb at 2.49 and 2.50 Å (104° apart) and 3 Cs (1 at 3.67, 1 at 3.78 and 1 at 3.83 Å)", "S5": "3 Sb (1 at 2.42, 1 at 3.18 and 1 at 3.28 Å), 1 Hg at 2.72 Å and 1 Cs at 3.54 Å", "S6": "3 Sb (1 at 2.48, 1 at 2.51 and 1 at 3.15 Å, the nearest two 99° apart) and 1 Cs at 3.53 Å", "S7": "1 Sb at 2.44 Å, 1 Hg at 2.46 Å (Sb–S–Hg 100°) and 4 Cs at 3.69 to 3.91 Å", "S8": "2 Sb at 2.45 and 2.50 Å (106° apart) and 2 Cs at 3.43 and 3.66 Å"}, "shortest_distances_of_other_pairs_Å": {"Hg–Sb": 3.67, "Sb–Sb": 3.74}, "lowest_mixture_of_other_formulas": [{"formula": "Cs2Sb4S7", "space_group": "P2_1/c", "share_of_atoms": 0.867, "formation_energy_eV_per_atom": -0.687, "structure_is_from": "the Materials Project"}, {"formula": "HgS", "space_group": "P3_221", "share_of_atoms": 0.133, "formation_energy_eV_per_atom": -0.242, "structure_is_from": "the Materials Project"}], "energy_above_that_mixture_meV_per_atom": 5}, "measured": ["Measured at an unlisted temperature: a = 7.320 Å, b = 10.622 Å, c = 11.774 Å, α = 99.51°, β = 92.06° and γ = 92.10° (Du et al., ACS Omega, 2018; COD 4516100). The relaxed volume is 1.5% larger. In the measured cell, the relaxed fractional coordinates put every atom within 0.09 Å of its measured place.", "Measured: volume 30.05 Å³/atom (296 K, diffraction)."], "notes_on_the_results": {"notes": ["DFT reaches this structure both by itself and after a learned potential has taken the relaxation's first steps. No distortion of lower symmetry was looked for, except any that an order of spins or orbitals brings, so the crystal may be unstable against one.", "Through its 4 S, Hg shares corners with 6 Sb. Through its 3 to 5 S, each Sb shares edges with 0 to 3 Sb, and corners with 1 to 2 Hg and 1 Sb (Sb–S–Sb 99 to 104°). That count leaves out Cs.", "The formation energy is relative to bcc Cs, solid Hg, rhombohedral Sb and orthorhombic S₈.", "No moments survive from a start with parallel spins.", "The band gap is indirect, from the zone-boundary point k = (0, 0, 0.5) to the zone-boundary point k = (0.5, −0.5, 0). The least direct gap lies at the zone-boundary point k = (0, 0.5, 0). Here k is in the reciprocal axes of the conventional cell."], "on_the_method": {"known_error": "On compounds with a large volume per atom in our tests, it missed measured formation enthalpies by 0.06 eV per atom and volumes by 1.7% on average. Its competing phases and elements may have used any of our builds. Put on one zero, their energies agreed within 0.13 meV per atom in nine of ten, but about one magnetic run in fifty ended in another state."}}, "run_times": {"relaxation_and_ground_state": ["The learned potential PET-MAD, first guess at the structure, which DFT may not use (30 atoms): 19 s on 4 vCPUs (AMD EPYC).", "r²SCAN+rVV10 single point, 4 runs (30 atoms): from 11 s (8 k-points) to 28 s (48 k-points) on 16 vCPUs (AMD EPYC), summing to 75 s.", "r²SCAN+rVV10 relaxation, 2 runs (30 atoms): 19 s (8 k-points, 7 steps) and 33 s (12 k-points, 8 steps) on 16 vCPUs (AMD EPYC).", "r²SCAN+rVV10 single point with band energies, 2 runs (30 atoms, 12 k-points): 30 s (bands at 36 k-points) and 49 s (bands at 68 k-points) on 16 vCPUs (AMD EPYC).", "r²SCAN+rVV10+SOC single point with band energies (30 atoms, 8 k-points, bands at 9 k-points): 28 s on 16 vCPUs (AMD EPYC).", "Together these used 64 vCPU-minutes."]}}